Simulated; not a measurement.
{"formula": "C7H13N3O3", "space_group": "P2_1", "property": "spin–orbit splittings at the band edges", "method": {"name": "r²SCAN with spin–orbit coupling", "program": "dft", "known_error": "In our tests on 11 semiconductors with no atom heavier than tellurium, r²SCAN's split-off energies were typically 5% under the measured ones (in Carrier and Wei, arXiv:cond-mat/0403409), while its gaps are usually too narrow, and its spin splittings have had only one test against measurement (Sakano et al., arXiv:1205.3005)."}, "notes": ["The bands, and so the gap, were made self-consistent with spin–orbit coupling, with no atom moved.", "Coordinates of k are in the reciprocal axes of the conventional cell.", "The remaining notes are on the crystal's structure and ground state.", "In a crystal of molecules, the gap in r²SCAN+rVV10 was typically 35 to 45% narrower than by G₀W₀ in our tests."], "structure": {"cell": {"a": 7.976, "b": 6.527, "c": 8.411, "beta": 97.59}, "sites": [["C", "2a", 0.0519, 0, 0.2853], ["C", "2a", 0.0646, 0.5355, 0.4623], ["C", "2a", 0.137, 0.4557, 0.9672], ["C", "2a", 0.1748, 0.9467, 0.0428], ["C", "2a", 0.2548, 0.491, 0.7142], ["C", "2a", 0.2751, 0.4655, 0.88], ["C", "2a", 0.4424, 0.9949, 0.704], ["H", "2a", 0.0623, 0.0927, 0.5742], ["H", "2a", 0.0794, 0.3893, 0.403], ["H", "2a", 0.1323, 0.911, 0.9179], ["H", "2a", 0.1576, 0.643, 0.4278], ["H", "2a", 0.2466, 0.0892, 0.0516], ["H", "2a", 0.2538, 0.8238, 0.0992], ["H", "2a", 0.3187, 0.3633, 0.2463], ["H", "2a", 0.3375, -0.0103, 0.6071], ["H", "2a", 0.3897, 0.3868, 0.4432], ["H", "2a", 0.3991, 0.9516, 0.8167], ["H", "2a", 0.4018, 0.4535, 0.9431], ["H", "2a", 0.5056, 0.6495, 0.2865], ["H", "2a", 0.5296, 0.7015, 0.6632], ["O", "2a", 0.1461, 0.4362, 0.1162], ["O", "2a", 0.1963, 0.0161, 0.3568], ["O", "2a", 0.374, 0.4983, 0.6292], ["N", "2a", 0.0244, 0.9677, 0.1225], ["N", "2a", 0.0892, 0.5117, 0.6362], ["N", "2a", 0.4252, 0.35, 0.3322]], "relaxed_in": "r²SCAN+rVV10", "starting_structure": "a measured one from the Crystallography Open Database"}, "values": {"r²SCAN_gap_without_the_coupling_eV": 4.38, "r²SCAN_gap_with_the_coupling_eV": 4.38, "valence_top_at": "zone-boundary point k = (0, 0, 0.5)", "conduction_bottom_at": "near k = (0.33, 0, 0.33)", "valence_spin_splitting_meV": 0, "valence_spin_splitting_coefficient_α_eV_Å": "under 0.05", "conduction_spin_splitting_meV": 0, "conduction_spin_splitting_coefficient_α_eV_Å": "under 0.05"}, "ground_state": {"method": "r²SCAN+rVV10", "program": "dft", "energy_above_hull_meV_per_atom": 120, "magnetic_order": "none"}, "notes_on_the_results": {"notes": ["Without the coupling, neither edge is a threefold level that lies clear of the other bands, so no split-off energy is given.", "Spins at the valence edge: the band's two branches lie within 1 meV of each other. Near the zone-boundary point k = (0, 0, 0.5) they have no splitting that is linear in k, or one with a coefficient under 0.05 eV Å.", "Spins at the conduction edge: the band's two branches lie within 1 meV of each other. Near the zone-boundary point k = (0.5, 0, −0.5) they have no splitting that is linear in k, or one with a coefficient under 0.05 eV Å.", "The remaining notes are on the crystal's structure and ground state.", "Its volume ends 7% smaller and its cell's b ends 6% shorter than in the measured structure from which it began. The calculation leaves out thermal and zero-point expansion."]}, "run_times": {"this_property": ["r²SCAN single point, 2 runs (52 atoms): 7 s (24 k-points) and 18 s (90 k-points) on 16 vCPUs (AMD EPYC).", "r²SCAN single point with band energies, 2 runs (52 atoms, 24 k-points): 16 s (bands at 35 k-points) and 29 s (bands at 74 k-points) on 16 vCPUs (AMD EPYC).", "r²SCAN+SOC single point with band energies (52 atoms, 24 k-points, with a search for the band edges over many further k-points): 98 s on 16 vCPUs (Intel Xeon).", "Together these used 45 vCPU-minutes."]}}